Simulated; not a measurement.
{"formula": "C12H10Cl2N2Zn", "space_group": "P-1", "property": "relaxed structure and formation energy", "method": {"name": "r²SCAN+rVV10", "program": "dft", "known_error": "On molecular and organic crystals with hydrogen in our tests, none with a Hubbard U, it put 14 formation energies 0.1 eV per atom below their measured enthalpies, and made volumes 5% too small, on average. Its competing phases and elements may have used any of our builds. Put on one zero, their energies agreed within 0.13 meV per atom in nine of ten, but about one magnetic run in fifty ended in another state."}, "notes": ["The hull is built from a list of measured and predicted phases of these elements, in the same method. Most of those were relaxed by a learned potential and then loosely by DFT, which in a few left the potential's cell as it was.", "The formation energy leaves out zero-point energy, which matters with so much hydrogen.", "The cohesive energy is relative to free atoms, and not to free molecules.", "An organic compound can lie far above the hull and still keep, since its bonds change only over high barriers.", "The groups are judged by their atoms' distances, and leave out bonds to metals.", "A label such as N1 counts that element's sites, in the structure's order.", "The formation energy is relative to N₂ molecules, H₂ molecules, hcp Zn, graphite and Cl₂ molecules.", "Our list of phases has no other structure of this formula, so none was compared.", "In a crystal of molecules, the gap in r²SCAN+rVV10 was typically 35 to 45% narrower than by G₀W₀ in our tests."], "values": {"formation_energy_eV_per_atom": -0.157, "energy_above_hull_meV_per_atom": 205, "cohesive_energy_eV_per_atom": 4.96, "band_gap_eV": 2.19, "gap_is_direct": false, "least_direct_gap_eV": 2.3, "density_g_per_cm3": 1.77, "volume_Å3_per_atom": 11.05, "magnetic_order": "none", "covalent_groups_of_non_metals_per_formula_unit": {"C12H10N2": 1}, "dimensions_of_bonding": 0, "is_polar": false, "nearest_neighbours_Å": {"H–C": 1.08, "N–C": 1.29, "N–Zn": 2.04, "Zn–Cl": 2.19}, "neighbours": {"N1 and N2": "2 C at 1.29 to 1.41 Å (119 to 123° apart) and 1 Zn at 2.04 to 2.06 Å", "H1, H2, H3, H4, H5, H6, H7, H8, H9 and H10": "1 C at 1.08 to 1.09 Å", "Zn": "2 N at 2.04 and 2.06 Å and 2 Cl at 2.19 and 2.23 Å [ZnN₂Cl₂, with angles of 82 to 120°]", "C1, C2, C3, C8, C9, C10, C11 and C12": "1 H at 1.08 to 1.09 Å and 2 C at 1.39 to 1.40 Å (C–C–C 118 to 121°)", "C4 and C6": "1 H at 1.08 to 1.09 Å, 1 N at 1.29 to 1.33 Å and 1 C at 1.39 to 1.45 Å (N–C–C 119 to 122°)", "C5 and C7": "1 N at 1.35 to 1.41 Å and 2 C at 1.39 to 1.45 Å", "Cl1 and Cl2": "1 Zn at 2.19 to 2.23 Å"}, "lowest_mixture_of_other_formulas": [{"formula": "Zn(NH3)2Cl2", "space_group": "Ima2", "share_of_atoms": 0.407, "formation_energy_eV_per_atom": -0.771, "structure_is_by_analogy": true}, {"formula": "C", "share_of_atoms": 0.407}, {"formula": "CH4", "space_group": "I-43m", "share_of_atoms": 0.185, "formation_energy_eV_per_atom": -0.258, "structure_is_from": "the Materials Project"}], "energy_above_that_mixture_meV_per_atom": 205}, "structure": {"cell": {"a": 7.604, "b": 8.525, "c": 9.755, "alpha": 101.28, "beta": 101.26, "gamma": 98.56}, "sites": [["N", "2i", 0.1842, 0.0759, 0.3016], ["N", "2i", 0.2507, 0.9446, 0.0478], ["H", "2i", 0.1064, 0.5177, 0.3867], ["H", "2i", 0.1227, 0.3501, 0.5748], ["H", "2i", 0.1423, 0.3914, 0.1442], ["H", "2i", 0.1682, 0.067, 0.5083], ["H", "2i", 0.2205, 0.1633, 0.9865], ["H", "2i", 0.2753, 0.0539, 0.8025], ["H", "2i", 0.3297, 0.6582, 1.0133], ["H", "2i", 0.36, 0.8977, 0.5942], ["H", "2i", 0.4146, 0.5031, 0.8016], ["H", "2i", 0.4278, 0.6241, 0.591], ["Zn", "2i", 0.2184, 0.8456, 0.22], ["C", "2i", 0.1262, 0.393, 0.3633], ["C", "2i", 0.1344, 0.3016, 0.4665], ["C", "2i", 0.1477, 0.3239, 0.2278], ["C", "2i", 0.1615, 0.1422, 0.4304], ["C", "2i", 0.1798, 0.1657, 0.2015], ["C", "2i", 0.2187, 0.0907, 0.0665], ["C", "2i", 0.2955, 0.865, 0.9226], ["C", "2i", 0.3032, 0.933, 0.8036], ["C", "2i", 0.3358, 0.71, 0.9209], ["C", "2i", 0.3498, 0.8448, 0.6854], ["C", "2i", 0.383, 0.623, 0.8021], ["C", "2i", 0.3894, 0.6901, 0.6839], ["Cl", "2i", 0.0529, 0.3193, 0.8278], ["Cl", "2i", 0.4446, 0.7498, 0.3299]], "relaxed_in": "r²SCAN+rVV10", "before_relaxation": {"source": "a measured one from the Crystallography Open Database", "space_group": "P-1", "cell": {"a": 7.728, "b": 8.631, "c": 9.802, "alpha": 100.94, "beta": 101.29, "gamma": 97.39}, "sites": [["N", "2i", 0.1862, 0.0756, 0.2996], ["N", "2i", 0.2496, 0.9423, 0.0464], ["H", "2i", 0.1074, 0.4968, 0.377], ["H", "2i", 0.1202, 0.346, 0.5537], ["H", "2i", 0.1472, 0.3792, 0.1515], ["H", "2i", 0.1645, 0.0807, 0.4978], ["H", "2i", 0.2284, 0.1453, 0.9915], ["H", "2i", 0.2809, 0.0365, 0.8032], ["H", "2i", 0.3211, 0.661, 0.9967], ["H", "2i", 0.3593, 0.8894, 0.6059], ["H", "2i", 0.4003, 0.5165, 0.7978], ["H", "2i", 0.4194, 0.6309, 0.603], ["Zn", "2i", 0.2169, 0.8446, 0.22], ["C", "2i", 0.128, 0.3896, 0.3573], ["C", "2i", 0.1345, 0.3005, 0.4613], ["C", "2i", 0.152, 0.3205, 0.2245], ["C", "2i", 0.1624, 0.1427, 0.4274], ["C", "2i", 0.1832, 0.1645, 0.1998], ["C", "2i", 0.2228, 0.0878, 0.0645], ["C", "2i", 0.2942, 0.863, 0.9197], ["C", "2i", 0.3051, 0.9313, 0.8026], ["C", "2i", 0.3293, 0.7078, 0.9174], ["C", "2i", 0.3517, 0.8436, 0.6858], ["C", "2i", 0.3761, 0.6219, 0.7992], ["C", "2i", 0.3873, 0.6896, 0.6838], ["Cl", "2i", 0.0495, 0.3119, 0.8238], ["Cl", "2i", 0.4448, 0.7497, 0.3266]]}}, "measured": ["Measured at 85 K: a = 7.728 Å, b = 8.631 Å, c = 9.802 Å, α = 100.94°, β = 101.29° and γ = 97.39° (Inorganic Chemistry, 2011; COD 4326612). The relaxed volume is 3.8% smaller. In the measured cell, the relaxed fractional coordinates put every atom but H within 0.07 Å of its measured place, and every H within 0.20 Å. A measured place of H is often rough, above all where it was found with X-rays, which hardly see H and put it too near the atom that it is bonded to."], "notes_on_the_results": {"notes": ["DFT reaches this structure both by itself and after a learned potential has taken the relaxation's first steps. No distortion of lower symmetry was looked for, except any that an order of spins or orbitals brings, so the crystal may be unstable against one.", "The strongest bonds, judged by their lengths, form separate ZnC₁₂N₂H₁₀Cl₂ groups, and the shortest contact between those is H–H at 2.26 Å. Between atoms other than H it is C–C at 3.21 Å.", "No moments survive from a start with parallel spins.", "The band gap is indirect, from the zone-boundary point k = (−0.5, 0.5, 0.5) to Γ. The least direct gap lies at a point near k = (0.43, 0, −0.07). Here k is in the reciprocal axes of the conventional cell."]}, "run_times": {"relaxation_and_ground_state": ["The learned potential PET-MAD, first guess at the structure, which DFT may not use (54 atoms): 33 s on 4 vCPUs (AMD EPYC).", "r²SCAN+rVV10 single point, 2 runs (54 atoms, 18 k-points, spin-polarised): 14 s each on 16 vCPUs (AMD EPYC).", "r²SCAN+rVV10 relaxation, 4 runs (54 atoms): from 10 s (18 k-points, 2 steps) to 42 s (18 k-points, 13 steps) on 16 vCPUs, summing to 94 s.", "r²SCAN+rVV10 single point with band energies, 3 runs (54 atoms, 18 k-points): from 21 s (bands at 85 k-points) to 26 s (bands at 55 k-points) on 16 vCPUs, summing to 71 s.", "Together these used 54 vCPU-minutes."]}}